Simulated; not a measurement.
{"formula": "K5ScO4", "space_group": "Pmmn", "property": "band gap", "method": {"name": "HSE06, without phonons or spin–orbit coupling, but for the values that name the coupling", "program": "dft", "known_error": "In our tests on 150 semiconductors to which it gave 1 to 4 eV, HSE06 missed the measured gap by 0.3 eV on average, and was up to about 1 eV too narrow in ionic ones."}, "structure": {"origin_choice": 2, "cell": {"a": 8.004, "b": 8.34, "c": 6.2}, "sites": [["K", "2a", 0.25, 0.25, 0.1679], ["K", "8g", 0.0147, 0.5604, 0.2605], ["Sc", "2b", 0.25, 0.75, 0.7857], ["O", "4e", 0.25, 0.546, 0.9602], ["O", "4f", 0.5372, 0.25, 0.3856]], "relaxed_in": "r²SCAN", "starting_structure": "a calculated one from the Alexandria database"}, "values": {"band_gap_eV": 3.62, "gap_type": "direct", "valence_top_at": "Γ", "conduction_bottom_at": "Γ", "least_direct_gap_eV": 3.62, "band_gap_with_spin_orbit_eV": 3.62}, "ground_state": {"method": "r²SCAN", "program": "dft", "energy_above_hull_meV_per_atom": 14, "band_gap_eV": 2.67, "magnetic_order": "none"}, "notes_on_the_results": {"notes": ["Spin–orbit coupling doesn't change the gap in r²SCAN on this structure, and so is taken not to change HSE06's.", "The remaining notes are on the crystal's structure and ground state.", "The crystal lies 14 meV per atom above another structure of this formula, one built by analogy with a form of K₅FeO₄, in space group Pbca."]}, "run_times": {"this_property": ["HSE06 single point with band energies (20 atoms, 36 k-points, bands at 6 k-points): 34 s on 16 vCPUs (Intel Xeon).", "r²SCAN+SOC single point with band energies (20 atoms, 24 k-points, with a search for the band edges over many further k-points): 17 s on 16 vCPUs (AMD EPYC).", "Together these used 14 vCPU-minutes.", "Of these, the runs added for a study of the band edges with spin–orbit coupling (methods run: r²SCAN+SOC) used 4.5 vCPU-minutes.", "A calculation may also rest on runs that weren't added for it."]}}